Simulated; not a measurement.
{"formula": "Na8As2S", "space_group": "C2/m", "property": "band gap", "method": {"name": "HSE06, without phonons or spin–orbit coupling, but for the values that name the coupling", "program": "dft", "known_error": "In our tests on 27 semiconductors to which it gave under 1 eV, HSE06 missed the measured gap by 0.2 eV on average."}, "notes": ["Coordinates of k are in the reciprocal axes of the conventional cell."], "values": {"band_gap_eV": 0.82, "gap_type": "indirect", "valence_top_at": "zone-boundary point k = (1, 0, 0)", "conduction_bottom_at": "Γ", "least_direct_gap_eV": 0.87, "least_direct_gap_at": "Γ", "band_gap_with_spin_orbit_eV": 0.81}, "structure": {"cell": {"a": 17.136, "b": 4.896, "c": 6.736, "beta": 112.5}, "sites": [["Na", "4i", 0.0998, 0, 0.4275], ["Na", "4i", 0.1621, 0, 0.9468], ["Na", "4i", 0.2832, 0, 0.6976], ["Na", "4i", 0.4857, 0, 0.2274], ["As", "4i", 0.3338, 0, 0.3268], ["S", "2a", 0, 0, 0]], "relaxed_in": "r²SCAN", "starting_structure": "a calculated one from the Alexandria database"}, "ground_state": {"method": "r²SCAN", "program": "dft", "energy_above_hull_meV_per_atom": 36, "band_gap_eV": 0.71, "magnetic_order": "none"}, "notes_on_the_results": {"notes": ["The gap with spin–orbit coupling is HSE06's, less the 0.01 eV that the coupling takes from the gap in r²SCAN on this structure."]}, "run_times": {"this_property": ["HSE06 single point (11 atoms, 72 k-points): 15 s on 16 vCPUs (Intel Xeon).", "r²SCAN+SOC single point with band energies (11 atoms, 64 k-points, with a search for the band edges over many further k-points): 6 s on 16 vCPUs (AMD EPYC).", "Together these used 5.6 vCPU-minutes.", "Of these, the runs added for a study of the band edges with spin–orbit coupling (methods run: r²SCAN+SOC) used 96 vCPU-seconds.", "A calculation may also rest on runs that weren't added for it."]}}